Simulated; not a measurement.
{"formula": "C9H6CrO3", "space_group": "P2_1/m", "property": "point defect", "of": {"defect": "H vacancy", "site_is_one_of": [["H", "4f", 0.1074, 0.0187, 0.7316], ["H", "4f", 0.2559, 0.6345, 0.3968], ["H", "4f", 0.4698, 0.1351, 0.8642]]}, "method": {"name": "HSE06 supercell at one k-point, with the atoms held where r²SCAN+rVV10 left them after a search in PBEsol, and corrected for its size", "program": "VASP 6.6.1, with our DFT code for the band gap and the permittivities, and pydefect 0.10.1 for the correction"}, "notes": ["Charges from +3 to −1 were calculated, in a supercell of 114 atoms whose images lie 9.4 Å apart. There, at one mean-value k-point, away from Γ, VASP relaxed eleven defect structures with PBEsol, and then, with r²SCAN+rVV10, the best at each charge that the defect held. A relaxation stops, often at its first step in the second functional, once it is predicted to gain under 4 meV more in the first or 8 meV in the second, and that gain is counted. One that runs out of steps may have up to 50 meV left. The size correction (after Kumagai and Oba) uses a static permittivity of 3.6 to 3.9 by axis.", "In such a compound of Cr, HSE06's gap may be too wide as well as too narrow, and the levels' depths err with it.", "The remaining notes are on the crystal's structure and ground state.", "In a crystal of molecules, the gap in r²SCAN+rVV10 was typically 35 to 45% narrower than by G₀W₀ in our tests."], "caution": "Some of these results are doubtful; see the notes after them.", "structure": {"cell": {"a": 5.878, "b": 10.782, "c": 6.422, "beta": 99.8}, "sites": [["Cr", "2e", 0.1669, 0.25, 0.4828], ["H", "4f", 0.1074, 0.0187, 0.7316], ["H", "4f", 0.2559, 0.6345, 0.3968], ["H", "4f", 0.4698, 0.1351, 0.8642], ["C", "2e", 0.944, 0.25, 0.2491], ["C", "4f", 0.099, 0.6843, 0.3358], ["C", "4f", 0.1053, 0.1192, 0.7369], ["C", "4f", 0.3115, 0.1851, 0.8108], ["C", "4f", 0.3252, 0.1347, 0.3592], ["O", "2e", 0.7957, 0.25, 0.1048], ["O", "4f", 0.4275, 0.0631, 0.2759]], "relaxed_in": "r²SCAN+rVV10", "starting_structure": "a measured one from the Crystallography Open Database"}, "values": {"host_band_gap_eV": 4.17, "stable_charges": [0, -1], "transition_levels": [{"charges": "0/-1", "above_valence_band_eV": 2.71, "below_conduction_band_eV": 1.46}]}, "ground_state": {"method": "r²SCAN+rVV10", "program": "our DFT code", "energy_above_hull_meV_per_atom": 354, "magnetic_order": "none"}, "notes_on_the_results": {"notes": ["VASP then ran HSE06 on three of the defect's structures and on the perfect cell, with the atoms held. Those are the states that were stable in r²SCAN or might become so, and the hybrid hasn't tested any other charge. The valence-band top is the perfect cell's highest level, moved by r²SCAN's step from its k-point to the true top, and the gap of 4.2 eV is HSE06's by our DFT code.", "As the Fermi level rises through the gap, the defect's charge goes from 0 to −1. (0/−1) lies 2.71 eV above the valence-band top and 1.46 eV below the conduction-band bottom. No positive state was found to be stable in the gap.", "Counting from the valence-band top, the study from r²SCAN+rVV10's energies, in the same gap, has (0/−1) at 2.68 eV.", "At a charge of 0, with one unpaired electron and 77% of the atoms' spin on one C, its nearest C (at first 1.08 Å away) moves about 0.05 Å outwards. At a charge of −1, its nearest C (at first 1.08 Å away) moves about 0.15 Å inwards.", "It didn't settle on every site, so a lower one may have been missed."], "on_the_method": {"known_error": "This sort of defect wasn't checked systematically, but donors' levels deeper than 0.1 eV were 0.3 eV from measured ones on average, and anion vacancies' 0.5 eV."}}, "run_times": {"this_property": ["Our DFT code, r²SCAN single point, 2 runs (38 atoms): 7 s (36 k-points) and 11 s (108 k-points) on 16 vCPUs (AMD EPYC).", "Our DFT code, r²SCAN single point with band energies, 3 runs (38 atoms): from 8 s (36 k-points, bands at 38 k-points) to 16 s (36 k-points, bands at 87 k-points) on 16 vCPUs, summing to 35 s.", "Our DFT code, HSE06 single point with band energies (38 atoms, 20 k-points, bands at 2 k-points): 2.6 min on 16 vCPUs (Intel Xeon).", "Our DFT code, r²SCAN DFPT Γ-point phonons, permittivity and Born charges with their ground state (38 atoms, 36 k-points, further k-points of its own for the field's response): 2.1 min on 16 vCPUs (Intel Xeon).", "pydefect, finite-size charge corrections, 10 runs: 2 to 3 s each on 4 vCPUs, summing to 27 s.", "Its runs, timed or not, include those on the perfect crystal, and the semilocal search for the defect's structures."]}}